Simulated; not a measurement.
{"title": "Infrared bands before and after a step. Co-reactant's ligand exchange, on α-cristobalite SiO₂(101) with 4.9 single silanols per nm²: first HfCl₄ binds at O–H and loses Cl as HCl; and in this step H₂Se replaces the grafted group's Cl with SeH, releasing HCl", "sort": "co-reactant's ligand exchange", "process": "Steps of this sort occur in a co-reactant's half-cycle of atomic layer deposition. These molecules and this surface are one of many combinations that were calculated for comparison, and need not be a working process.", "equation": "O–HfCl₃* + H₂Se → O–HfCl₂(SeH)* + HCl", "notation": "A star marks what is bound to the surface. The atoms before a grafted atom count the surface's hydrogens that its ligands have taken, and it may be bonded to more.", "surface": "α-cristobalite SiO₂(101) with 4.9 single silanols per nm², carrying the product of O–H* + HfCl₄ → O–HfCl₃* + HCl. Its Hf atom is bonded to one O and one OH of the face's own", "molecules": ["HfCl₄, hafnium tetrachloride", "H₂Se, hydrogen selenide", "HCl, hydrogen chloride"], "series": [{"series": "on α-cristobalite SiO₂(101) with 4.9 single silanols per nm²: first MCl₄ binds at O–H and loses Cl as HCl; and in this step H₂Se replaces the grafted group's Cl with SeH, releasing HCl", "what_changes": "the central atom M", "here": "Hf"}, {"series": "on α-cristobalite SiO₂(101) with 4.9 single silanols per nm²: first HfL₄ binds at O–H and loses L as HL; and in this step H₂Se replaces the grafted group's L with SeH, releasing HL", "what_changes": "the ligand L", "here": "Cl"}, {"series": "on α-cristobalite SiO₂(101) with 4.9 single silanols per nm²: first HfCl₄ binds at O–H and loses Cl as HCl; and in this step HY replaces the grafted group's Cl with Y, releasing HCl", "what_changes": "the molecule HY", "here": "H₂Se"}], "method": {"structures": "The slab was cut from the bulk crystal, with two sheets of tetrahedra. Its lowest layers are held at the bulk's places, and their cut bonds are capped with H. Its top was annealed with the learned potential PET-MAD-S 1.6, and r²SCAN+rVV10 then chose among several forms. The cell has r²SCAN+rVV10's own lattice constants. A learned potential (or in a few steps a rule) proposed the step's product, and r²SCAN+rVV10 in our DFT code relaxed it and the surface before the step. Lower forms may exist. The periodic cell is 12.86 by 12.86 Å at 99°, with about 10 Å of vacuum along z. For this record each method relaxed all but the 40 held atoms again, in that same cell, by our quasi-Newton optimiser on VASP's forces, to 0.015 eV/Å unless a doubt says otherwise.", "dft": "Plane-wave PAW DFT in VASP 6.6.1, with a cutoff of 520 eV, the Γ point alone, Gaussian smearing of 0.01 eV, a dipole correction, and no spin unless a note says so. A value is r²SCAN+rVV10's unless it names another method.", "vibrations": "Each method's force constants are from central differences of its forces, at ±0.03 Å, or ±0.015 Å for an H on C, N, O, F or another H. Only the atoms whose positions are listed move: the added and the reacting groups, some other groups whose bond to H the step stretches, shortens or turns, and some of the atoms that hold them. The others are held in place, and atoms that a translation of the slab relates share their constants.", "bands": "A band gathers nearby modes with one assignment, and gives their summed intensity and their mean wavenumber, weighted by the intensities of r²SCAN+rVV10's modes. Another method's modes, and those with every moving H replaced by D, are matched by overlap, and left out where that is poor. Modes under 300 cm⁻¹ aren't given, nor the slab's own, nor most that are dark because like groups move out of phase. A band's coupling is the kinetic energy that the held neighbours would have as free masses, as a share of its own. It's stated from 4%, where the band is less sure, and the band is left out from 8%, or from 30% for a ligand's own motion. Some that are given still lie among the slab's own phonons, and would mix with them.", "assignments": "Our code makes the assignments, by each bond's share of the potential energy and the bends' kinetic energies. Shares are rough for bends, and for bonds in a ring or a bridge, so a name with a share under half is unsure too. “On” lists a group's bonded neighbours, and a dash says nothing of a bond's order. Symmetric and antisymmetric compare a bridge's bonds to like atoms, and otherwise the like bonds of the atom that is named first. A skeletal bend changes the directions of the named atom's bonds to heavy atoms. Its share is scaled down above 1100 cm⁻¹, where such motion is mostly recoil. A group is called hydrogen-bonded if its H points towards a C, N, O or F within 2.2 Å, and weakly so within 2.6 Å. Those limits are 2.3 and 2.9 Å for a heavier chalcogen or halogen, and 1.8 and 2.05 Å for a hydride. A force constant is the Cartesian one between the bond's two atoms, along the bond, and not a valence one.", "intensities": "An intensity is the usual double-harmonic one, per mole of cells, for only the named directions of the field. The normal one is from the slope of the whole cell's dipole, so it includes the slab's screening, and is that for a field in the vacuum. That slope is found from the forces in fields of ±0.1 V/Å in PBEsol, and otherwise from the displacements. The in-plane one sums both directions, from PBEsol's Born charges by perturbation theory, with no dipole correction. These are rough on so few k-points, and what their sum misses zero by is taken off the slab's own heavy atoms. ", "anharmonicity": "“With anharmonicity” is an estimate for stretches of H, which takes each bond as a Morse oscillator whose exponent is from DFT's forces at ±0.06 Å, with one exponent for all of a carbon's H. It's rough for hydrogen-bonded groups."}, "known_errors": ["Against 27 measured bands of groups on oxides and nitrides, mostly as powders or films, r²SCAN+rVV10's wavenumbers (with anharmonicity for stretches of H, and otherwise harmonic) are a median 1.5% off, or 27 cm⁻¹, with 11 too high. 25 are within 6%, and the worst is 9% off. Of 24 differences of 20 cm⁻¹ or more between like bands, 19 have the right sign, and their median error is 60%. 2 more measured bands couldn't be matched with a calculated one. 1 hadn't finished, and couldn't turn the verdict. That missed our marks, which were a median of 2.5%, nine in ten within 6%, four signs in five, and differences to 50%.", "Intensities weren't checked on surfaces. In 21 measured bands of 8 small gases, r²SCAN+rVV10's are a median 18% off, and lie between 0.7 and 1.6 times the measured ones, which are themselves unsure by 10 to 20%.", "On 10 structures, letting one more shell of atoms move moved the bands above 1200 cm⁻¹ by a median of under 0.1% (at most 0.9%), and moved or split the lower ones by a median 0.7% (at most 7.4%). The former's intensities of over 10 km/mol changed by a median of under 1% (at most 87%).", "On 10 structures, a cutoff of 800 eV with finer grids (or on a metal a finer k-mesh and semicore shells) moved the bands above 1200 cm⁻¹ by a median 0.4% (at most 0.9%), and moved or split the lower ones by a median 0.2% (at most 2.1%). The former's intensities of over 10 km/mol changed by a median 3% (at most 25%).", "Wavenumbers are unscaled, and are for this one structure at rest, with its periodic images moving in phase. Overtones, Fermi resonances, line widths, temperature, other conformers and sites, and coupling to groups that are held are all left out."], "before_the_step": {"moving_atoms": "HfSi₃H₂O₃Cl₃", "modes_given": "9 of 36", "bands": [{"assignment": "O–H stretch of hydrogen-bonded OH on Si", "at": "O105", "modes": 1, "harmonic_per_cm": {"r²SCAN+rVV10": 3634, "rev-vdW-DF2": 3487, "PBEsol": 3441, "HSE06-D3(BJ)": 3698}, "with_anharmonicity_per_cm": 3417, "harmonic_with_D_per_cm": 2647, "bond_Å": {"r²SCAN+rVV10": 0.969, "rev-vdW-DF2": 0.981, "PBEsol": 0.985, "HSE06-D3(BJ)": 0.966}, "force_constant_eV_per_Å2": 45.3, "hydrogen_bond": "2.26 Å from H to Cl"}, {"assignment": "O–H stretch of hydrogen-bonded OH on Hf and Si", "at": "O104", "modes": 1, "harmonic_per_cm": {"r²SCAN+rVV10": 3537, "rev-vdW-DF2": 3392, "PBEsol": 3267, "HSE06-D3(BJ)": 3656}, "with_anharmonicity_per_cm": 3326, "harmonic_with_D_per_cm": 2576, "normal_intensity_km_per_mol": {"r²SCAN+rVV10": 0.5, "rev-vdW-DF2": 1.0, "PBEsol": 4.1, "HSE06-D3(BJ)": 0.2}, "bond_Å": {"r²SCAN+rVV10": 0.978, "rev-vdW-DF2": 0.99, "PBEsol": 0.998, "HSE06-D3(BJ)": 0.971}, "force_constant_eV_per_Å2": 42.9, "hydrogen_bond": "2.15 Å from H to O"}, {"assignment": "bend of OH on Hf and Si", "at": "O104", "modes": 1, "harmonic_per_cm": {"r²SCAN+rVV10": 1131, "rev-vdW-DF2": 1118, "PBEsol": 1142, "HSE06-D3(BJ)": 1125}, "harmonic_with_D_per_cm": 869, "normal_intensity_km_per_mol": {"r²SCAN+rVV10": 110, "rev-vdW-DF2": 83, "PBEsol": 78, "HSE06-D3(BJ)": 120}, "in_plane_intensity_km_per_mol": {"PBEsol": 96}}, {"assignment": "Si–O stretch of O on Hf and Si", "at": "O98", "share_percent": 54, "mixed_with": "Hf–O stretch of O on Hf and Si (27%)", "modes": 1, "harmonic_per_cm": {"r²SCAN+rVV10": 1029, "rev-vdW-DF2": 997, "PBEsol": 1008, "HSE06-D3(BJ)": 1039}, "harmonic_with_D_per_cm": 1031, "normal_intensity_km_per_mol": {"r²SCAN+rVV10": 340, "rev-vdW-DF2": 330, "PBEsol": 330, "HSE06-D3(BJ)": 350}, "bond_Å": {"r²SCAN+rVV10": 1.62, "rev-vdW-DF2": 1.631, "PBEsol": 1.629, "HSE06-D3(BJ)": 1.617}, "force_constant_eV_per_Å2": 23.5}, {"assignment": "Si–O stretch of OH on Si", "at": "O105", "share_percent": 64, "mixed_with": "motion of the slab's own bonds (21%)", "modes": 1, "harmonic_per_cm": {"r²SCAN+rVV10": 967, "rev-vdW-DF2": 946, "PBEsol": 953, "HSE06-D3(BJ)": 982}, "harmonic_with_D_per_cm": 944, "bond_Å": {"r²SCAN+rVV10": 1.619, "rev-vdW-DF2": 1.633, "PBEsol": 1.628, "HSE06-D3(BJ)": 1.614}, "force_constant_eV_per_Å2": 27.7}, {"assignment": "bend of OH on Si", "at": "O105", "share_percent": 57, "mixed_with": "Si–O stretch of OH on Si (27%)", "modes": 1, "harmonic_per_cm": {"r²SCAN+rVV10": 911, "rev-vdW-DF2": 895, "PBEsol": 908, "HSE06-D3(BJ)": 918}, "in_plane_intensity_km_per_mol": {"PBEsol": 210}}, {"assignment": "Si–O stretch of OH on Hf and Si", "at": "O104", "coupling_percent": 4, "modes": 1, "harmonic_per_cm": {"r²SCAN+rVV10": 830, "rev-vdW-DF2": 800, "PBEsol": 809, "HSE06-D3(BJ)": 839}, "harmonic_with_D_per_cm": 808, "normal_intensity_km_per_mol": {"r²SCAN+rVV10": 49, "rev-vdW-DF2": 47, "PBEsol": 47, "HSE06-D3(BJ)": 50}, "in_plane_intensity_km_per_mol": {"PBEsol": 280}, "bond_Å": {"r²SCAN+rVV10": 1.675, "rev-vdW-DF2": 1.688, "PBEsol": 1.685, "HSE06-D3(BJ)": 1.672}, "force_constant_eV_per_Å2": 18.7}, {"assignment": "torsion of OH on Si", "at": "O105", "modes": 1, "harmonic_per_cm": {"r²SCAN+rVV10": 509, "rev-vdW-DF2": 501, "PBEsol": 529, "HSE06-D3(BJ)": 510}, "harmonic_with_D_per_cm": 369}, {"assignment": "antisymmetric Hf–Cl stretch of Cl on Hf", "at": "Cl114 Cl115", "coupling_percent": 12, "modes": 1, "harmonic_per_cm": {"r²SCAN+rVV10": 355, "rev-vdW-DF2": 347, "PBEsol": 348, "HSE06-D3(BJ)": 355}, "harmonic_with_D_per_cm": 353, "bond_Å": {"r²SCAN+rVV10": 2.367, "rev-vdW-DF2": 2.373, "PBEsol": 2.369, "HSE06-D3(BJ)": 2.362}, "force_constant_eV_per_Å2": 12.0}], "strongest_left_out_for_their_coupling": ["Hf–Cl stretch of Cl on Hf", "bend of OH on Hf and Si", "skeletal bend at Hf on three Cl and two O"], "agreement": "rev-vdW-DF2's wavenumbers lie a mean 2.6% below r²SCAN+rVV10's, and it agrees on the order of 10 of 10 pairs of bands 20 to 200 cm⁻¹ apart. PBEsol's wavenumbers lie a mean 1.8% below r²SCAN+rVV10's, and it agrees on the order of 10 of 10 pairs of bands 20 to 200 cm⁻¹ apart. HSE06-D3(BJ)'s wavenumbers lie a mean 1.0% above r²SCAN+rVV10's, and it agrees on the order of 10 of 10 pairs of bands 20 to 200 cm⁻¹ apart.", "positions_Å": "Si74 1.25 10.60 11.13; Si81 5.03 12.22 11.45; Si82 1.28 15.47 11.54; O98 1.65 11.21 12.57; O104 4.67 11.39 12.85; O105 0.93 14.85 12.99; H108 4.99 10.46 12.86; H109 1.65 14.61 13.59; Hf112 2.72 11.57 14.13; Cl113 0.98 11.88 15.65; Cl114 3.62 9.61 15.09; Cl115 3.59 13.77 14.37"}, "after_the_step": {"moving_atoms": "HfSi₃H₃SeO₃Cl₂", "modes_given": "13 of 39", "bands": [{"assignment": "O–H stretch of weakly hydrogen-bonded OH on Hf and Si", "at": "O104", "modes": 1, "harmonic_per_cm": {"r²SCAN+rVV10": 3562, "rev-vdW-DF2": 3421, "PBEsol": 3289, "HSE06-D3(BJ)": 3677}, "with_anharmonicity_per_cm": 3358, "harmonic_with_D_per_cm": 2593, "normal_intensity_km_per_mol": {"r²SCAN+rVV10": 0.3, "rev-vdW-DF2": 0.9, "PBEsol": 7.0, "HSE06-D3(BJ)": 0.2}, "bond_Å": {"r²SCAN+rVV10": 0.977, "rev-vdW-DF2": 0.989, "PBEsol": 0.997, "HSE06-D3(BJ)": 0.97}, "force_constant_eV_per_Å2": 43.4, "hydrogen_bond": "2.24 Å from H to O"}, {"assignment": "O–H stretch of weakly hydrogen-bonded OH on Si", "at": "O105", "modes": 1, "harmonic_per_cm": {"r²SCAN+rVV10": 3404, "rev-vdW-DF2": 3266, "PBEsol": 3198, "HSE06-D3(BJ)": 3508}, "with_anharmonicity_per_cm": 3147, "harmonic_with_D_per_cm": 2482, "bond_Å": {"r²SCAN+rVV10": 0.98, "rev-vdW-DF2": 0.992, "PBEsol": 0.998, "HSE06-D3(BJ)": 0.974}, "force_constant_eV_per_Å2": 40.0, "hydrogen_bond": "2.34 Å from H to Se"}, {"assignment": "Se–H stretch of SeH on Hf", "at": "Se116", "modes": 1, "harmonic_per_cm": {"r²SCAN+rVV10": 2416, "rev-vdW-DF2": 2300, "PBEsol": 2329, "HSE06-D3(BJ)": 2439}, "with_anharmonicity_per_cm": 2325, "harmonic_with_D_per_cm": 1719, "normal_intensity_km_per_mol": {"r²SCAN+rVV10": 2.4, "rev-vdW-DF2": 3.1, "PBEsol": 2.3, "HSE06-D3(BJ)": 2.9}, "in_plane_intensity_km_per_mol": {"PBEsol": 1.2}, "bond_Å": {"r²SCAN+rVV10": 1.47, "rev-vdW-DF2": 1.487, "PBEsol": 1.484, "HSE06-D3(BJ)": 1.466}, "force_constant_eV_per_Å2": 21.0}, {"assignment": "bend of OH on Hf and Si", "at": "O104", "modes": 1, "harmonic_per_cm": {"r²SCAN+rVV10": 1119, "rev-vdW-DF2": 1102, "PBEsol": 1132, "HSE06-D3(BJ)": 1107}, "harmonic_with_D_per_cm": 865}, {"assignment": "Si–O stretch of O on Hf and Si", "at": "O98", "share_percent": 53, "mixed_with": "Hf–O stretch of O on Hf and Si (24%)", "modes": 1, "harmonic_per_cm": {"r²SCAN+rVV10": 1027, "rev-vdW-DF2": 994, "PBEsol": 1006, "HSE06-D3(BJ)": 1035}, "harmonic_with_D_per_cm": 1028, "bond_Å": {"r²SCAN+rVV10": 1.618, "rev-vdW-DF2": 1.629, "PBEsol": 1.627, "HSE06-D3(BJ)": 1.615}, "force_constant_eV_per_Å2": 23.8}, {"assignment": "bend of OH on Si", "at": "O105", "share_percent": 62, "mixed_with": "Si–O stretch of OH on Si (20%)", "modes": 1, "harmonic_per_cm": {"r²SCAN+rVV10": 1006, "rev-vdW-DF2": 987, "PBEsol": 996, "HSE06-D3(BJ)": 1012}}, {"assignment": "Si–O stretch of OH on Si", "at": "O105", "share_percent": 70, "mixed_with": "motion of the slab's own bonds (16%)", "modes": 1, "harmonic_per_cm": {"r²SCAN+rVV10": 945, "rev-vdW-DF2": 916, "PBEsol": 931, "HSE06-D3(BJ)": 954}, "harmonic_with_D_per_cm": 953, "bond_Å": {"r²SCAN+rVV10": 1.616, "rev-vdW-DF2": 1.629, "PBEsol": 1.625, "HSE06-D3(BJ)": 1.611}, "force_constant_eV_per_Å2": 28.0}, {"assignment": "Si–O stretch of OH on Hf and Si", "at": "O104", "modes": 1, "harmonic_per_cm": {"r²SCAN+rVV10": 823, "rev-vdW-DF2": 792, "PBEsol": 801, "HSE06-D3(BJ)": 830}, "harmonic_with_D_per_cm": 801, "bond_Å": {"r²SCAN+rVV10": 1.678, "rev-vdW-DF2": 1.691, "PBEsol": 1.688, "HSE06-D3(BJ)": 1.675}, "force_constant_eV_per_Å2": 18.3}, {"assignment": "torsion of OH on Si", "at": "O105", "share_percent": 72, "mixed_with": "bend of SeH on Hf (15%)", "coupling_percent": 5, "modes": 1, "harmonic_per_cm": {"r²SCAN+rVV10": 596, "rev-vdW-DF2": 568, "PBEsol": 591, "HSE06-D3(BJ)": 584}, "harmonic_with_D_per_cm": 427, "normal_intensity_km_per_mol": {"r²SCAN+rVV10": 0.0, "rev-vdW-DF2": 1.0, "PBEsol": 0.0, "HSE06-D3(BJ)": 0.9}}, {"assignment": "bend of SeH on Hf", "at": "Se116", "share_percent": 66, "mixed_with": "torsion of OH on Si (21%)", "coupling_percent": 5, "modes": 1, "harmonic_per_cm": {"r²SCAN+rVV10": 563, "rev-vdW-DF2": 541, "PBEsol": 534, "HSE06-D3(BJ)": 561}, "harmonic_with_D_per_cm": 400, "normal_intensity_km_per_mol": {"r²SCAN+rVV10": 0.8, "rev-vdW-DF2": 1.0, "PBEsol": 0.2, "HSE06-D3(BJ)": 0.9}}, {"assignment": "Hf–Cl stretch of Cl on Hf", "at": "Cl113 Cl114", "coupling_percent": 15, "modes": 2, "harmonic_per_cm": {"r²SCAN+rVV10": 359, "rev-vdW-DF2": 350, "PBEsol": 352, "HSE06-D3(BJ)": 359}, "range_per_cm": [348, 376], "by_field_per_cm": {"normal": 374, "in_plane": 356}, "harmonic_with_D_per_cm": 358, "bond_Å": {"r²SCAN+rVV10": 2.343, "rev-vdW-DF2": 2.35, "PBEsol": 2.342, "HSE06-D3(BJ)": 2.337}, "force_constant_eV_per_Å2": 13.0}, {"assignment": "torsion of SeH on Hf", "at": "Se116", "share_percent": 70, "coupling_percent": 23, "modes": 1, "harmonic_per_cm": {"r²SCAN+rVV10": 311, "rev-vdW-DF2": 303, "PBEsol": 309, "HSE06-D3(BJ)": 305}, "normal_intensity_km_per_mol": {"r²SCAN+rVV10": 0.0, "rev-vdW-DF2": 0.2, "PBEsol": 0.1, "HSE06-D3(BJ)": 0.0}}], "strongest_left_out_for_their_coupling": ["bend of OH on Hf and Si", "Hf–O stretch of OH on Hf and Si"], "agreement": "rev-vdW-DF2's wavenumbers lie a mean 3.3% below r²SCAN+rVV10's, and it agrees on the order of 11 of 11 pairs of bands 20 to 200 cm⁻¹ apart. PBEsol's wavenumbers lie a mean 2.7% below r²SCAN+rVV10's, and it agrees on the order of 11 of 11 pairs of bands 20 to 200 cm⁻¹ apart. HSE06-D3(BJ)'s wavenumbers lie a mean 0.4% above r²SCAN+rVV10's, and it agrees on the order of 11 of 11 pairs of bands 20 to 200 cm⁻¹ apart.", "positions_Å": "Si74 1.25 10.61 11.13; Si81 5.03 12.23 11.44; Si82 1.27 15.48 11.54; O98 1.65 11.21 12.58; O104 4.66 11.43 12.86; O105 0.91 14.84 12.98; H108 5.05 10.53 12.93; H109 1.65 14.58 13.56; Hf112 2.73 11.50 14.16; Cl113 1.03 11.82 15.71; Cl114 3.69 9.54 15.08; Se116 3.55 13.90 14.75; H118 4.60 14.06 13.73"}, "difference_spectrum": {"about": "r²SCAN+rVV10's harmonic spectrum of the moving groups alone, after the step less before, for a field along the normal, with Gaussian lines 20 cm⁻¹ wide at half height. These are its largest peaks above 1070 cm⁻¹ that come from the bands given, each as the km/mol of one line of the same height. A band that only shifts makes a loss beside a gain, though one of the two can be too low or too weak to be listed. Gases aren't included. Nor are any groups that were held, whose intensities can change by as much or more, as an adsorbate screens or turns them.", "peaks": [{"per_cm": 3634, "mostly": "O–H stretch of hydrogen-bonded OH on Si"}, {"per_cm": 3404, "mostly": "O–H stretch of weakly hydrogen-bonded OH on Si"}, {"per_cm": 2416, "gain": 2.4, "mostly": "Se–H stretch of SeH on Hf"}, {"per_cm": 1134, "loss": 72, "mostly": "bend of OH on Hf and Si"}, {"per_cm": 1116, "mostly": "bend of OH on Hf and Si"}], "held_groups": "By PBEsol's forces in fields of ±0.1 V/Å, and with each bond as a local mode, the held bonds' stretches' summed normal intensity goes from 162 to 176 km/mol for 5 O–H."}, "run_times": ["r²SCAN+rVV10 relaxation in VASP, after a rough warm-up in PBEsol, 2 runs (115 to 116 atoms): 862 to 1,047 s each on 32 vCPUs (AMD EPYC).", "r²SCAN+rVV10 force constants and dipole derivatives by finite differences in VASP, after a rough warm-up in PBEsol, 11 runs (115 to 116 atoms): 1,103 to 10,712 s each on 32 vCPUs (AMD EPYC, Intel Xeon).", "rev-vdW-DF2 relaxation in VASP, after a rough warm-up in PBEsol, 2 runs (115 to 116 atoms): 1,710 to 2,046 s each on 16 vCPUs (AMD EPYC, Intel Xeon).", "rev-vdW-DF2 force constants and dipole derivatives by finite differences in VASP, after a rough warm-up in PBEsol, 9 runs (115 to 116 atoms): 1,532 to 10,515 s each on 16 vCPUs (AMD EPYC).", "PBEsol relaxation in VASP, after a rough warm-up in PBEsol, 2 runs (115 to 116 atoms): 1,465 to 1,551 s each on 16 vCPUs (AMD EPYC).", "PBEsol force constants and dipole derivatives by finite differences in VASP, after a rough warm-up in PBEsol, 9 runs (115 to 116 atoms): 564 to 4,185 s each on 16 vCPUs (AMD EPYC, Intel Xeon).", "PBEsol Born charges by perturbation theory in VASP, after a rough warm-up in PBEsol, 2 runs (115 to 116 atoms): 3,900 to 13,859 s each on 16 vCPUs (AMD EPYC, Intel Xeon).", "PBEsol forces in two fields along the normal in VASP, after a rough warm-up in PBEsol, 2 runs (115 to 116 atoms): 295 to 359 s each on 16 vCPUs (AMD EPYC).", "HSE06-D3(BJ) relaxation in VASP, after a rough warm-up in PBEsol, 2 runs (115 to 116 atoms): 8,235 to 15,005 s each on 32 vCPUs (AMD EPYC).", "HSE06-D3(BJ) force constants and dipole derivatives by finite differences in VASP, after a rough warm-up in PBEsol, 15 runs (115 to 116 atoms): 4,997 to 15,909 s each on 32 vCPUs (AMD EPYC, Intel Xeon)."]}